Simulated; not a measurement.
{"formula": "Y3AuN", "space_group": "Pm-3m", "property": "optical response and colour of a metal", "method": {"name": "r²SCAN", "program": "dft", "known_error": "In our tests on 21 metals, its reflectance near 633 nm missed the measured one by 4 percentage points in the median, but by 19 to 28 in copper, TiN and AuAl₂, and in an earlier test by 38 in VN."}, "notes": ["The spectrum is that of independent particles, without local fields or spin–orbit coupling. The free electrons' damping isn't calculated, but taken as 0.1 eV. The transitions between bands are smeared by 0.1 eV, and their lifetimes, which would smooth peaks and dips, are left out.", "A reflectance is a flat surface's at normal incidence, and the colour is that of its mirror reflection in daylight. They and ε are means over polarisations. The film is free-standing and has that mean ε, and the sunlight is AM1.5G. The sphere is far smaller than the wavelength, and a value for a range is a mean over photon energy. The dip is the lowest clear local minimum from 390 to 750 nm, and its place is only rough.", "r²SCAN puts the filled d bands of Au too high, so any transitions from them begin too low, in a true metal by some tenths of an eV. These are the figures of the magnetic order that is given, and can change much with that order. The plasma energy and colour can be far off if the moments are false.", "The lowest plasmon is taken as the first energy at which ε₁ rises through zero with an ε₂ under 2, or under 5 if that zero is sharp. The strongest peak of energy loss can lie far higher."], "caution": "The crystal's structure or ground state is in some doubt; see the notes after the results.", "structure": {"cell": {"a": 4.743}, "sites": [["Y", "3c", 0, 0.5, 0.5], ["Au", "1a", 0, 0, 0], ["N", "1b", 0.5, 0.5, 0.5]], "relaxed_in": "r²SCAN", "starting_structure": "a calculated one from the Alexandria database"}, "values": {"unscreened_plasma_energy_of_free_electrons_eV": 2.64, "lowest_plasmon_eV": 7.8, "interband_onset_eV": null, "reflectance_percent": {"450 nm": 46, "550 nm": 45, "633 nm": 36, "650 nm": 35}, "permittivity_at_633_nm": {"ε1": 8.6, "ε2": 9.8}, "dip_in_reflectance": {"wavelength_nm": 670, "reflectance_percent": 33}, "interband_ε2": {"0.5 eV": 40, "0.75 eV": 26, "1 eV": 13, "1.25 eV": 11, "1.5 eV": 8.8, "2 eV": 11, "3 eV": 8.3, "5 eV": 6.1}, "colour_CIELAB": {"L*": 72, "a*": -5, "b*": -3, "C*": 6}, "sunlight_absorbed_by_an_opaque_piece_percent": 55, "daylight_through_a_10_nm_film_percent": 31, "absorption_of_a_small_sphere_in_water_um2_per_um3": {"400 to 700 nm": 18, "700 to 1350 nm": 10}, "mean_interband_ε2_from_800_to_2500_nm": 18}, "ground_state": {"method": "r²SCAN", "program": "dft", "energy_above_hull_meV_per_atom": 105, "magnetic_order": "ferromagnetic", "kind_of_order_is_decided_in_this_method": false}, "notes_on_the_results": {"notes": ["The mean ε₁ first rises through zero at 1.28 eV, but with an ε₂ of 10 that is too damped to count as a plasmon. The lowest zero that is sharp, or has little loss, is the plasmon at 7.80 eV.", "Up to 8 eV, the mean ε₂ of the transitions between bands has local peaks of 15 at 2.4 eV, 9.4 at 4.4 eV and 8.4 at 5.8 eV. It is already over 1 at 0.3 eV, the lowest energy that is looked at, so no onset is given. A clear window, in which it stays under 1 just above the plasmon, is looked for only where the plasmon lies under 5 eV.", "Between 0.5 and 5 eV, a small sphere of it in water absorbs with its most prominent peak at 3.28 eV, where its cross-section for each volume is 49 μm² per μm³ and ε is −0.52 + 5.6i. The sphere's plasmon needs ε₁ near −3.5 and a small ε₂.", "The remaining notes are on the crystal's structure and ground state.", "The magnetic order is undecided, since the lowest states are too close to rank with confidence. DFT often gives a metal weak moments that the real one lacks, so this one's may not be real."]}, "run_times": {"this_property": ["r²SCAN single point with independent-particle optics (5 atoms, 864 k-points, 76 bands, k·p interpolation between the k-points, spin-polarised): 66 s on 4 vCPUs (Intel Xeon)."]}}